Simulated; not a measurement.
{"formula": "Ba2Pd5Ge4", "space_group": "Fmmm", "property": "electric field gradients and quadrupole couplings", "method": {"name": "r²SCAN", "program": "our DFT code", "known_error": "In our tests on 74 crystals, 83 quadrupole couplings of various elements lay typically 10% from the measured ones, and within 25% four times in five, though small ones can be far off."}, "notes": ["The gradients are for atoms at rest. Vzz is the tensor's principal value of largest size. A coupling is the size of eQVzz/h, for the isotope's tabulated quadrupole moment Q (Stone, IAEA, INDC(NDS)-0833, 2021). A site's number counts its element's sites in the structure's order."], "caution": "Some of these results are doubtful; see the notes after them.", "structure": {"cell": {"a": 6.113, "b": 11.022, "c": 13.973}, "sites": [["Ba", "8i", 0, 0, 0.3599], ["Pd", "4a", 0, 0, 0], ["Pd", "8e", 0.25, 0.25, 0], ["Pd", "8f", 0.25, 0.25, 0.25], ["Ge", "16m", 0, 0.1615, 0.1265]], "relaxed_in": "r²SCAN", "starting_structure": "a calculated one from the Alexandria database"}, "values": {"sites": {"Ba": {"Vzz_1e21_V_per_m2": 11.5, "asymmetry": 0.63, "Vzz_axis": "along c (towards a neighbouring Ba)", "isotope": "137Ba", "quadrupole_coupling_size_MHz": 65.8, "highest_NQR_line_MHz": 35.0}, "Pd1": {"Vzz_1e21_V_per_m2": 2.2, "asymmetry": 0.86, "isotope": "105Pd", "quadrupole_coupling_size_MHz": 35.1, "highest_NQR_line_MHz": 9.5}, "Pd2": {"Vzz_1e21_V_per_m2": -2.52, "asymmetry": 0.77, "isotope": "105Pd", "quadrupole_coupling_size_MHz": 40.1, "highest_NQR_line_MHz": 11.0}, "Pd3": {"Vzz_1e21_V_per_m2": 4.48, "asymmetry": 0.04, "isotope": "105Pd", "quadrupole_coupling_size_MHz": 71.6, "highest_NQR_line_MHz": 21.5}, "Ge": {"Vzz_1e21_V_per_m2": 5.05, "asymmetry": 0.84, "isotope": "73Ge", "quadrupole_coupling_size_MHz": 23.9, "highest_NQR_line_MHz": 3.75}}}, "ground_state": {"method": "r²SCAN", "program": "our DFT code", "energy_above_hull_meV_per_atom": 54, "magnetic_order": "none"}, "notes_on_the_results": {"notes": ["The gradient at Pd1, Pd2 and Pd3 is what is left of large parts that cancel. In our repeats of gradients over 0.3 × 10²¹ V/m² that passed our other checks, our DFT code's and VASP's sizes differed by over a quarter at 3 of 36 sites of Pd and 12 of 55 of Pt.", "At Pd1, Pd2, Pd3 and Ge, a coarser mesh of k-points may change the gradient by up to a quarter, or by 0.04 × 10²¹ V/m² where it is small.", "Where the asymmetry is near 1, Vzz's sign and axis say little.", "The remaining notes are on the crystal's structure and ground state.", "The crystal lies 54 meV per atom above another structure of this formula, a measured one (COD 7029960) in space group Cmce."]}, "run_times": {"this_property": ["Our DFT code, r²SCAN single point with electric field gradients, 2 runs (11 atoms): 14 s (8×8×8 k-mesh) and 30 s (864 k-points) on 16 vCPUs (Intel Xeon)."]}}